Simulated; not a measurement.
{"formula": "MgMnO(PO4)", "space_group": "Cc", "property": "lattice thermal conductivity", "of": {"temperature_K": 300}, "method": {"name": "the phonons' Boltzmann equation with three-phonon, four-phonon and isotope scattering but none by spins, and wave-like tunnelling between branches, on forces from r²SCAN+U", "program": "The DFT code, phono3py 4.13 and FourPhonon 1.3, with our own scripts for the force constants", "known_error": "In our test of r²SCAN near 300 K on 44 crystals that are bonded in three dimensions, it lay typically 13% above single crystals' measured values and 50% above polycrystals', and one in ten was off by a factor of 2. None of those was a metal or a magnet, or held hydrogen."}, "notes": ["The crystal is taken as perfectly ordered, and any mixing of its elements on one kind of site, as in a solid solution, would usually lower the conductivity, and greatly if their masses differ widely.", "The conductivity is a mean over directions, for the perfect lattice as it is at 0 K, whether or not that survives to this temperature.", "The force constants were fitted to the forces in 70 randomly displaced supercells, with Born charges found by perturbation theory with PBEsol+U, on the crystal as relaxed in that, with a U of 3.9 eV on Mn.", "The forces are those of the antiferromagnetic state that was calculated, at 0 K. Heat that the spins carry is left out, and so is their scattering of phonons. That scattering would lower the lattice's part, above all where the spins are disordered. In our test at 300 K, MnF₂, MnO and MnTe, and NiO and Fe₂O₃ with a U, came out at 0.7 to 1.4 times their measured conductivities, but Cr₂O₃ at 3.4 times.", "The strongest bonds set the cubic forces' share, which says little of a loosely held atom.", "The carriers' medians are weighted by the heat that each mode carries, and that of the free path needn't be the product of the other two. These medians follow whichever modes still carry the heat, so more scattering can raise them.", "Branches are counted from the lowest at each wavevector.", "The phonons' mesh has 490 wavevectors, and a listed mode's share of the heat is that of all its equivalent wavevectors together. The modes nearest Γ also stand for the longer waves that the mesh misses, so their shares, and those of the lowest frequencies, depend on the mesh.", "Tunnelling between branches is in the conductivity, and is left out of the shares of the heat and of the medians.", "An element's sites are numbered in the order in which the structure lists them.", "The heat capacity and the diffusivity too are the vibrations' alone.", "Wavevectors q are in the reciprocal axes of the conventional cell.", "The remaining notes are on the crystal's structure and ground state.", "In our tests on oxides, the gap in r²SCAN with a U missed measured ones by 0.5 eV on average, and was about as often too wide as too narrow.", "r²SCAN+U can choose the wrong magnetic order, or give one to a crystal that really has none."], "values": {"conductivity_W_per_m_K": 4.0, "conductivity_by_axis_W_per_m_K": {"a": 3.9, "b": 4.1, "c": 4.3}, "principal_conductivities_W_per_m_K": [3.6, 4.1, 4.3], "isotopically_pure_conductivity_W_per_m_K": 4.0, "conductivity_in_100_nm_grains_W_per_m_K": 3.2, "conductivity_by_axis_within_one_100_nm_grain_W_per_m_K": {"a": 3.1, "b": 3.4, "c": 3.4}, "frequency_below_which_heat_is_carried_in_100_nm_grains_cm-1": {"50%": 95, "90%": 288}, "percent_of_heat_by_the_lowest_three_branches_in_100_nm_grains": 63, "lattice_thermal_diffusivity_mm2_per_s": 1.6, "isochoric_heat_capacity_MJ_per_m3_K": 2.56, "heat_carriers": {"median_free_path_nm": 15, "median_speed_km_per_s": 3.4, "median_lifetime_ps": 3.7, "percent_of_heat_capacity_that_carries_half_the_heat": 0.94}, "frequency_below_which_heat_is_carried_cm-1": {"50%": 80, "90%": 240}, "percent_of_heat_by_frequency_cm-1": {"0 to 50": 25, "50 to 100": 38, "100 to 150": 17, "150 to 200": 7, "200 to 250": 3, "250 to 300": 2, "300 to 350": 1, "350 to 400": 1, "400 to 450": 1, "over 450": 4}, "percent_of_heat_by_branch": {"1": 20, "2": 31, "3": 19, "4": 6, "5": 3, "6": 3, "7 to 48": 17}, "modes_that_carry_the_most_heat": [{"branch": 3, "at": "q = (0, 0, 1/7)", "equivalent_wavevectors": 2, "frequency_cm-1": 56, "speed_km_per_s": 6.9, "lifetime_ps": 19, "percent_of_heat": 4.3}, {"branch": 2, "at": "q = (0, 1/5, 0)", "equivalent_wavevectors": 2, "frequency_cm-1": 34, "speed_km_per_s": 4.2, "lifetime_ps": 29, "percent_of_heat": 2.9}, {"branch": 2, "at": "q = (1/7, 1/5, 0)", "equivalent_wavevectors": 4, "frequency_cm-1": 42, "speed_km_per_s": 3.7, "lifetime_ps": 18, "percent_of_heat": 2.2}, {"branch": 2, "at": "q = (0, 1/5, 1/7)", "equivalent_wavevectors": 4, "frequency_cm-1": 49, "speed_km_per_s": 4.4, "lifetime_ps": 12, "percent_of_heat": 2.1}, {"branch": 3, "at": "q = (1/7, 0, −1/7)", "equivalent_wavevectors": 2, "frequency_cm-1": 56, "speed_km_per_s": 6.4, "lifetime_ps": 9.9, "percent_of_heat": 2.0}, {"branch": 1, "at": "q = (0, 0, 1/7)", "equivalent_wavevectors": 2, "frequency_cm-1": 30, "speed_km_per_s": 3.9, "lifetime_ps": 27, "percent_of_heat": 1.9}, {"branch": 1, "at": "q = (1/7, 0, 0)", "equivalent_wavevectors": 2, "frequency_cm-1": 26, "speed_km_per_s": 3.4, "lifetime_ps": 35, "percent_of_heat": 1.9}, {"branch": 2, "at": "q = (1/7, 0, −1/7)", "equivalent_wavevectors": 2, "frequency_cm-1": 35, "speed_km_per_s": 4.1, "lifetime_ps": 22, "percent_of_heat": 1.9}], "heat_capacity_weighted_anharmonic_linewidth_percent_of_frequency": 2.6, "cubic_forces_at_classical_thermal_displacements_percent_of_harmonic": 13, "four_phonon_percent_of_heat_carrying_phonons_scattering": 9, "tunnelling_percent_of_conductivity": 14}, "structure": {"cell": {"a": 6.769, "b": 8.294, "c": 6.79, "beta": 113.69}, "sites": [["Mg", "4a", 0, 0.1823, 0], ["Mn", "4a", 0.0647, 0.4911, 0.7987], ["P", "4a", 0.0826, 0.1451, 0.5565], ["O", "4a", 0.0214, 0.2373, 0.7187], ["O", "4a", 0.0715, 0.4114, 0.0563], ["O", "4a", 0.1754, 0.2641, 0.4417], ["O", "4a", 0.2388, 0.0045, 0.668], ["O", "4a", 0.3898, 0.4501, 0.8932]], "relaxed_in": "r²SCAN+U (U = 1.7 eV on Mn)", "starting_structure": "a calculated one from the Materials Project"}, "ground_state": {"method": "r²SCAN+U", "program": "dft", "energy_above_hull_meV_per_atom": 46, "magnetic_order": "antiferromagnetic"}, "notes_on_the_results": {"notes": ["The direction of the lowest principal value lies 12° from the normal to b and c.", "The conductivity would be 9% higher without four-phonon scattering, and unchanged in the relaxation-time approximation.", "Our own correction for the longest sound waves, which phono3py's mesh samples poorly, gives 13% of the conductivity.", "The grains' walls are taken to scatter every phonon. The conductivity in grains includes 0.56 W/(m K) of tunnelling, which was calculated again with the walls' scattering added to the modes' widths. The values by axis within one grain include tunnelling.", "Tunnelling isn't calculated again for the mean values without four-phonon scattering and with one isotope of each element, but is held at 0.56 W/(m K).", "By the fitted force constants, the lowest optical mode at Γ is 97 cm⁻¹, with 79% of its kinetic energy on O (41% on O1 and 26% on O4) and 12% on Mg; and the lowest mode of the waves that double the cell, at q = (1/2, 1/2, 1/2), is 70 cm⁻¹, with 55% of its kinetic energy on O (19% on O1 and 16% on O3), 24% on Mg and 12% on Mn. A mode can be low because its atoms are heavy, so these shares needn't show which atom is held most loosely.", "A separate calculation of its harmonic spectrum, by frozen waves, found no imaginary mode at its own wavevectors."]}, "run_times": {"this_property": ["Drawing of randomly displaced supercells: 4 s on 4 vCPUs (AMD EPYC).", "r²SCAN+U single point, 74 runs (spin-polarised): from 21 s (96 atoms, 6 k-points) to 3.4 min (128 atoms, 2×2×2 k-mesh) on 16 vCPUs, summing to 98 min.", "PBEsol+U single point, 2 runs (32 atoms, 36 k-points, spin-polarised): 59 s each on 4 vCPUs (Intel Xeon).", "PBEsol+U single point (32 atoms, 120 k-points, spin-polarised): 20 s on 16 vCPUs (AMD EPYC).", "PBEsol+U search for the lowest filling of the orbitals (32 atoms, 8 k-points, spin-polarised, light settings): 24 s on 4 vCPUs (Intel Xeon).", "PBEsol+U relaxation (32 atoms, 36 k-points, spin-polarised, 7 steps): 20 s on 16 vCPUs (AMD EPYC).", "PBEsol+U single point with band energies, 2 runs (32 atoms, 120 k-points, spin-polarised): 51 s (bands at 25 k-points) and 1.9 min (bands at 70 k-points) on 16 vCPUs (Intel Xeon).", "PBEsol+U DFPT permittivity and Born charges with their ground state (32 atoms, 60 k-points, further k-points of its own for the field's response, spin-polarised): 2.5 min on 16 vCPUs (Intel Xeon).", "phono3py and FourPhonon, phonon Boltzmann transport with three-phonon scattering and randomly sampled four-phonon processes, after a fit of force constants to given forces (16 atoms, 490 three-phonon q-points): 12 min on 16 vCPUs (AMD EPYC).", "Together these used 31 vCPU-hours."]}}